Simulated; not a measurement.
{"material": "amorphous SiO₂/largely crystalline HfO₂ with an oxide layer of 50% Ca and 50% Ga", "family": "dipole layers between amorphous silica and largely crystalline hafnia", "design": {"dopant": "Ca", "codopant": "Ga", "share": 50}, "added_cations_1e14_per_cm2": {"Ca": 3.63, "Ga": 3.63}, "method": "Learned potentials made this structure. NEP89 quenched the two films, and PET-MAD relaxed them, and then, with every mass set to 25 u, melted the middle of the stack at 5000 K, held it at 3200 K for 4.5 ps, cooled it to 1400 K in 9 ps and then to 100 K, and relaxed it. r²SCAN at 500 eV (PAW, Γ point, dipole correction) then relaxed it for up to 12 steps, towards 0.12 eV/Å. Atoms tagged 0 stayed where the potentials put them, and those tagged 2 moved as one body. The undoped stacks' and crystalline oxides' values were calculated beforehand in the DFT code, with the same PAW files. A threshold shift is the vacuum step of a blank, which is the same stack with a layer of HfO₂, less this stack's.", "check_against_measurements": "This method missed its check: for six elements, differences between mean shifts were 0.32 V off, where 0.25 was allowed and predicting no change gives 0.44. That supports a large change's direction, and not its size. The other quantities are unchecked. No measured shift was compared for Ca. No measured shift was compared for Ga.", "limits": "There is no silicon channel, gate metal or fixed charge, and the layer was put at the interface by hand. The potentials have no explicit long-range electrostatics. PET-MAD's energies favour large dipoles more than r²SCAN's do, so it probably exaggerates differences between layers. The slab's free faces can set its gap. The melt's height is fixed by an assumed volume for each oxide, which the added thickness mostly repeats.", "note": "This is one small glass. Its step scatters from glass to glass by 0.6 to 1.2 V, depending on the layer, so only the mean of many is a prediction. A state's shares are as the DFT code divides it among the atoms, and another division would give other shares.", "zero_of_the_shifts": "The blank only adds HfO₂ to HfO₂, which should shift nothing, yet its vacuum step lies 0.26 ± 0.05 V from that of the stack with no layer, for an unknown cause. So the zero of these shifts is unsure by about that much, and those from the blank were mostly more negative than the measured ones.", "threshold_shift_of_all_cells_V": {"mean": -0.454, "standard_error": 0.081, "cells": 127, "mean_from_the_stack_with_no_layer": -0.193}, "r2SCAN": {"vacuum_step_hafnia_less_silica_eV": 0.403, "slab_gap_eV": 3.627, "highest_filled_state_shares": {"O": 0.96, "Si": 0.0, "Hf": 0.04, "Ca": 0.0, "Ga": 0.0}, "lowest_empty_state_shares": {"O": 0.65, "Si": 0.31, "Hf": 0.0, "Ca": 0.03, "Ga": 0.01}, "threshold_shift_V": -1.896, "largest_force_left_eV_per_angstrom": 0.285, "dopants": {"Ca": {"effective_coordination_number": 4.11, "oxygen_bond_angstrom": 2.296, "share_of_its_oxygens_on_Si": 0.57, "share_of_its_oxygens_on_Hf": 0.29}, "Ga": {"effective_coordination_number": 3.84, "oxygen_bond_angstrom": 1.852, "share_of_its_oxygens_on_Si": 0.31, "share_of_its_oxygens_on_Hf": 0.62}}, "Si_O_Si_bridges": 42, "oxygens_on_one_Si": 11, "O_O_bonds": 0}, "HSE06_on_that_structure": {"vacuum_step_hafnia_less_silica_eV": 0.361, "slab_gap_eV": 4.635}, "structure_from_the_learned_potentials": {"cell_angstrom": [10.5, 10.5, 29.0], "elements": "O Si Si O O Si Si O O Si O O Si O O O O O Si O O O O O O O O O Si O O Si O O O Si Si O O O Si O O O Si O O Si O O Si Si Si O Si O O O O Si O O Si Si Si O Si Si O O O O Hf Hf O Hf Hf O O O Hf Hf O O O O O O O O O O Hf O O O Hf Hf Hf O O O O O O Hf O Hf O O O O O O O O O Hf Hf Hf O O O Hf O O O Hf O O Hf Hf Hf O O Hf O O Hf O O Hf O Hf Ca O Ca Ca Ga Ga O O O O O Ga O O O O Ca Ga", "tags": "100010111110100100110000101010101110111100001000010111000110101000100110121112112212122212122221121221112221121211222221211111121211212222111122111111111111111111", "positions_angstrom": [[10.202, 0.205, 10.035], [2.773, 7.508, 6.3], [5.548, 6.995, 7.104], [3.584, 1.217, 8.045], [1.682, 1.846, 9.808], [3.217, 6.475, 8.81], [9.177, 5.672, 10.52], [0.126, 3.352, 15.581], [3.657, 0.456, 10.656], [4.304, 10.271, 12.009], [6.448, 2.953, 10.619], [2.497, 7.604, 7.9], [1.288, 3.514, 16.642], [8.548, 8.969, 6.142], [0.393, 4.509, 6.879], [0.804, 1.216, 12.366], [6.854, 7.806, 7.616], [10.115, 5.268, 9.242], [3.296, 1.632, 9.594], [4.345, 8.664, 11.619], [9.142, 8.653, 8.712], [6.147, 5.694, 6.342], [2.276, 0.732, 5.913], [8.913, 0.657, 7.679], [4.181, 6.234, 12.741], [10.33, 0.14, 5.535], [8.56, 2.368, 9.446], [8.212, 4.478, 7.586], [0.735, 1.096, 10.85], [4.796, 1.503, 5.763], [10.006, 6.597, 11.616], [2.027, 4.667, 6.832], [3.076, 6.717, 10.359], [7.856, 9.296, 11.973], [3.986, 3.023, 9.985], [0.05, 9.358, 9.133], [5.358, 3.862, 9.826], [3.614, 0.055, 13.412], [5.82, 0.419, 12.111], [1.973, 7.594, 12.45], [6.69, 4.342, 7.043], [7.545, 0.778, 5.419], [4.416, 7.71, 6.148], [2.776, 3.269, 6.423], [7.356, 0.196, 11.527], [5.593, 3.934, 8.185], [2.401, 5.958, 5.864], [9.656, 5.201, 7.694], [9.346, 6.672, 7.083], [8.11, 1.624, 11.938], [8.824, 0.057, 6.147], [5.67, 5.639, 12.345], [0.487, 7.919, 11.851], [0.769, 8.481, 10.292], [1.202, 10.078, 6.24], [2.55, 5.073, 8.321], [4.798, 6.534, 8.464], [10.392, 8.836, 13.001], [5.36, 5.177, 10.751], [6.364, 1.635, 6.176], [7.912, 6.336, 9.872], [6.475, 1.238, 7.758], [8.041, 2.907, 10.888], [3.366, 1.736, 6.53], [7.773, 1.135, 8.741], [0.888, 9.844, 7.831], [3.408, 7.297, 11.83], [8.456, 7.984, 7.408], [6.737, 3.186, 5.931], [6.686, 6.852, 12.343], [7.229, 0.123, 9.884], [1.851, 8.677, 5.647], [4.6, 3.012, 19.491], [4.528, 2.141, 23.155], [8.146, 1.892, 17.543], [8.073, 3.128, 19.359], [1.017, 8.451, 19.45], [2.777, 0.992, 23.579], [2.765, 9.787, 19.865], [7.993, 7.014, 17.93], [2.775, 10.058, 22.052], [6.28, 10.056, 22.05], [0.997, 9.924, 18.009], [4.528, 3.394, 21.574], [8.326, 6.183, 15.046], [6.28, 8.684, 23.52], [9.778, 8.683, 23.532], [8.039, 8.646, 21.569], [4.476, 6.966, 17.87], [2.775, 6.245, 23.581], [2.69, 0.208, 16.024], [4.528, 0.669, 21.765], [9.775, 4.803, 22.056], [8.027, 5.921, 21.761], [6.279, 0.992, 23.578], [2.811, 1.976, 19.67], [9.671, 0.409, 18.029], [4.527, 7.391, 23.152], [9.684, 5.913, 18.345], [1.019, 8.645, 21.569], [8.03, 3.396, 21.572], [9.724, 9.777, 19.866], [6.281, 9.761, 19.891], [6.157, 4.459, 13.316], [1.027, 0.672, 21.763], [2.774, 4.804, 22.059], [4.526, 5.918, 21.766], [2.787, 5.884, 18.292], [4.475, 1.961, 17.61], [6.279, 3.433, 23.527], [0.775, 4.471, 17.915], [8.03, 0.672, 21.76], [9.748, 7.286, 19.772], [9.794, 4.535, 19.939], [1.026, 3.394, 21.576], [2.773, 8.684, 23.52], [6.277, 6.243, 23.579], [8.03, 2.139, 23.154], [6.277, 4.805, 22.056], [6.28, 5.748, 18.176], [4.528, 8.644, 21.569], [4.554, 9.871, 17.989], [7.859, 3.041, 14.827], [6.255, 0.534, 17.765], [6.227, 7.226, 19.682], [6.345, 1.954, 19.381], [9.874, 1.976, 19.405], [8.029, 7.391, 23.152], [0.998, 6.969, 17.924], [9.773, 3.431, 23.53], [1.076, 3.123, 19.524], [2.801, 0.515, 18.059], [1.024, 7.392, 23.153], [2.77, 7.293, 19.725], [9.774, 6.24, 23.581], [9.778, 10.053, 22.054], [9.777, 0.988, 23.581], [1.025, 5.92, 21.765], [4.554, 8.425, 19.439], [4.452, 4.485, 18.172], [5.936, 0.42, 15.774], [7.931, 8.431, 19.461], [2.777, 3.434, 23.531], [1.026, 2.138, 23.158], [6.218, 2.227, 13.681], [4.371, 2.515, 14.838], [6.684, 7.957, 10.431], [0.991, 10.497, 14.365], [4.197, 0.699, 15.174], [7.259, 4.805, 14.933], [2.671, 4.306, 16.33], [8.105, 4.542, 17.976], [9.881, 0.629, 15.962], [8.82, 4.232, 11.314], [1.449, 2.156, 17.568], [9.104, 2.3, 15.846], [2.611, 4.59, 19.898], [7.962, 9.808, 17.905], [5.908, 4.791, 16.239], [6.334, 4.487, 19.878], [8.406, 7.695, 13.549], [4.448, 3.589, 16.322]]}, "structure_after_r2SCAN": {"cell_angstrom": [10.5, 10.5, 29.0], "elements": "O Si Si O O Si Si O O Si O O Si O O O O O Si O O O O O O O O O Si O O Si O O O Si Si O O O Si O O O Si O O Si O O Si Si Si O Si O O O O Si O O Si Si Si O Si Si O O O O Hf Hf O Hf Hf O O O Hf Hf O O O O O O O O O O Hf O O O Hf Hf Hf O O O O O O Hf O Hf O O O O O O O O O Hf Hf Hf O O O Hf O O O Hf O O Hf Hf Hf O O Hf O O Hf O O Hf O Hf Ca O Ca Ca Ga Ga O O O O O Ga O O O O Ca Ga", "tags": "100010111110100100110000101010101110111100001000010111000110101000100110121112112212122212122221121221112221121211222221211111121211212222111122111111111111111111", "positions_angstrom": [[10.211, 0.216, 9.974], [2.773, 7.508, 6.3], [5.548, 6.995, 7.104], [3.584, 1.217, 8.045], [1.534, 2.074, 9.554], [3.217, 6.475, 8.81], [9.13, 5.631, 10.512], [-0.645, 2.776, 14.816], [3.271, 0.431, 10.48], [4.019, 10.281, 11.784], [6.395, 2.991, 10.581], [2.497, 7.604, 7.9], [0.289, 3.325, 15.98], [8.548, 8.969, 6.142], [0.393, 4.509, 6.879], [0.422, 1.727, 12.088], [6.854, 7.806, 7.616], [10.115, 5.268, 9.242], [3.134, 1.706, 9.514], [4.163, 8.678, 11.458], [9.142, 8.653, 8.712], [6.147, 5.694, 6.342], [2.276, 0.732, 5.913], [8.913, 0.657, 7.679], [4.056, 6.321, 12.676], [10.33, 0.14, 5.535], [8.553, 2.333, 9.525], [8.212, 4.478, 7.586], [0.538, 1.402, 10.61], [4.796, 1.503, 5.763], [9.934, 6.545, 11.615], [2.027, 4.667, 6.832], [2.933, 6.689, 10.338], [7.507, 9.32, 12.105], [3.935, 3.009, 9.984], [0.05, 9.358, 9.133], [5.295, 3.868, 9.803], [3.243, 0.131, 13.092], [5.515, 0.477, 11.797], [1.813, 7.625, 12.452], [6.69, 4.342, 7.043], [7.545, 0.778, 5.419], [4.416, 7.71, 6.148], [2.776, 3.269, 6.423], [7.121, 0.206, 11.518], [5.593, 3.934, 8.185], [2.401, 5.958, 5.864], [9.656, 5.201, 7.694], [9.346, 6.672, 7.083], [7.892, 1.595, 11.99], [8.824, 0.057, 6.147], [5.498, 5.675, 12.244], [0.34, 7.913, 11.819], [0.706, 8.439, 10.275], [1.202, 10.078, 6.24], [2.55, 5.073, 8.321], [4.798, 6.534, 8.464], [10.096, 8.848, 12.857], [5.232, 5.231, 10.647], [6.364, 1.635, 6.176], [7.88, 6.315, 9.846], [6.475, 1.238, 7.758], [7.96, 2.886, 10.958], [3.366, 1.736, 6.53], [7.773, 1.135, 8.741], [0.888, 9.844, 7.831], [3.227, 7.344, 11.782], [8.456, 7.984, 7.408], [6.737, 3.186, 5.931], [6.613, 6.802, 12.337], [7.249, 0.085, 9.869], [1.851, 8.677, 5.647], [3.518, 2.806, 18.883], [3.428, 1.945, 22.542], [7.193, 1.677, 17.081], [7.058, 2.985, 18.781], [-0.086, 8.21, 18.827], [1.677, 0.796, 22.966], [1.721, 9.59, 19.28], [6.732, 6.865, 17.298], [1.675, 9.862, 21.439], [5.18, 9.86, 21.437], [-0.051, 9.728, 17.449], [3.428, 3.198, 20.96], [8.03, 5.89, 15.248], [5.18, 8.488, 22.907], [8.678, 8.487, 22.918], [6.939, 8.45, 20.956], [3.372, 6.768, 17.314], [1.675, 6.049, 22.967], [1.747, 0.211, 15.48], [3.428, 0.473, 21.151], [8.675, 4.607, 21.443], [6.927, 5.725, 21.147], [5.179, 0.796, 22.965], [1.715, 1.8, 19.152], [8.61, 0.162, 17.571], [3.427, 7.195, 22.539], [8.524, 5.764, 17.369], [-0.081, 8.449, 20.956], [6.93, 3.2, 20.958], [8.64, 9.552, 19.308], [5.175, 9.599, 19.272], [5.854, 4.41, 13.116], [-0.073, 0.476, 21.15], [1.674, 4.608, 21.445], [3.426, 5.722, 21.152], [1.677, 5.731, 17.655], [3.439, 1.619, 17.201], [5.179, 3.237, 22.913], [-0.515, 4.195, 17.126], [6.93, 0.476, 21.147], [8.638, 7.108, 18.91], [8.696, 4.352, 19.264], [-0.074, 3.198, 20.963], [1.673, 8.488, 22.907], [5.177, 6.047, 22.966], [6.93, 1.943, 22.541], [5.177, 4.609, 21.442], [5.145, 5.629, 17.693], [3.428, 8.448, 20.956], [3.495, 9.604, 17.352], [7.036, 2.971, 14.644], [5.197, 0.345, 17.366], [5.106, 7.058, 19.18], [5.326, 1.802, 18.864], [8.861, 1.755, 18.89], [6.929, 7.195, 22.538], [-0.035, 6.761, 17.213], [8.673, 3.235, 22.917], [-0.038, 2.989, 18.896], [1.78, 0.349, 17.556], [-0.076, 7.196, 22.54], [1.645, 7.103, 19.122], [8.674, 6.044, 22.968], [8.678, 9.857, 21.441], [8.677, 0.792, 22.968], [-0.075, 5.724, 21.152], [3.432, 8.246, 18.854], [3.403, 4.244, 17.466], [5.092, 0.512, 15.34], [6.832, 8.208, 18.866], [1.677, 3.238, 22.918], [-0.074, 1.942, 22.545], [5.431, 2.182, 13.473], [3.461, 2.592, 14.388], [6.655, 7.939, 10.433], [0.1, 10.854, 13.992], [3.336, 0.773, 14.88], [6.651, 4.729, 14.906], [1.556, 4.327, 15.697], [6.928, 4.35, 17.314], [8.837, 0.277, 15.466], [8.752, 4.218, 11.322], [0.543, 2.062, 17.006], [8.221, 1.976, 15.424], [1.515, 4.421, 19.21], [6.906, 9.587, 17.348], [4.946, 5.037, 15.608], [5.207, 4.307, 19.293], [8.206, 7.676, 13.671], [3.439, 3.907, 15.59]]}, "run_times": ["melt and quench of 2 cells with the learned potential PET-MAD, 64 runs (162 atoms): 1,924 to 5,153 s each on 4 vCPUs (AMD EPYC, Intel Xeon).", "r²SCAN relaxation, 127 runs (162 atoms): 104 to 951 s each on 16 vCPUs (AMD EPYC, Intel Xeon).", "HSE06 single point, 4 runs (162 atoms): 453 to 1,264 s each on 16 vCPUs (AMD EPYC, Intel Xeon)."]}